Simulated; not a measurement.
{"formula": "CaMg5In6", "space_group": "Immm", "property": "optical response and colour of a metal", "method": {"name": "r²SCAN", "program": "dft", "known_error": "In our tests on 21 metals, its reflectance near 633 nm missed the measured one by 4 percentage points in the median, but by 19 to 28 in copper, TiN and AuAl₂, and in an earlier test by 38 in VN."}, "notes": ["The spectrum is that of independent particles, without local fields or spin–orbit coupling. The free electrons' damping isn't calculated, but taken as 0.1 eV. The transitions between bands are smeared by 0.1 eV, and their lifetimes, which would smooth peaks and dips, are left out.", "A reflectance is a flat surface's at normal incidence, and the colour is that of its mirror reflection in daylight. They and ε are means over polarisations. The film is free-standing and has that mean ε, and the sunlight is AM1.5G. The sphere is far smaller than the wavelength, and a value for a range is a mean over photon energy.", "The lowest plasmon is taken as the first energy at which ε₁ rises through zero with an ε₂ under 2, or under 5 if that zero is sharp. The strongest peak of energy loss can lie far higher. Over 8 eV ε₁ often grazes zero, so the plasmon can be many eV wide, and another zero could have counted. Its energy hasn't been tested against measurement."], "values": {"unscreened_plasma_energy_of_free_electrons_eV": 7.1, "least_unscreened_plasma_energy_over_polarisations_eV": 6.84, "polarisation_of_plasmon_and_onset": "none, as they are those of the mean ε", "lowest_plasmon_eV": 11.74, "interband_onset_eV": null, "reflectance_percent": {"450 nm": 77, "550 nm": 76, "633 nm": 77, "650 nm": 77}, "permittivity_at_633_nm": {"ε1": -20, "ε2": 19}, "interband_ε2": {"0.5 eV": 100, "0.75 eV": 46, "1 eV": 35, "1.25 eV": 28, "1.5 eV": 25, "2 eV": 18, "3 eV": 8.6, "5 eV": 2.0}, "plasmonic_quality_−ε1/ε2_at_633_nm": 1.1, "colour_CIELAB": {"L*": 90, "a*": 1, "b*": 0, "C*": 1}, "sunlight_absorbed_by_an_opaque_piece_percent": 19, "daylight_through_a_10_nm_film_percent": 19, "width_of_hyperbolic_range_eV": 0.0, "absorption_of_a_small_sphere_in_water_um2_per_um3": {"400 to 700 nm": 9.8, "700 to 1350 nm": 2.4}, "mean_interband_ε2_from_800_to_2500_nm": 41}, "structure": {"cell": {"a": 4.6, "b": 8.738, "c": 14.071}, "sites": [["Ca", "2a", 0, 0, 0], ["Mg", "2d", 0.5, 0, 0.5], ["Mg", "4i", 0, 0, 0.3302], ["Mg", "4j", 0.5, 0, 0.1729], ["In", "4h", 0, 0.2409, 0.5], ["In", "8l", 0, 0.2528, 0.1699]], "relaxed_in": "r²SCAN", "starting_structure": "a calculated one from the Alexandria database"}, "ground_state": {"method": "r²SCAN", "program": "dft", "energy_above_hull_meV_per_atom": 42, "magnetic_order": "none"}, "notes_on_the_results": {"notes": ["The free electrons' plasma energy is 7.10 eV (7.2 along a, 6.8 along b and 7.3 along c). With the transitions between bands, the lowest plasmon lies at 11.74 eV, where the mean ε₁ rises through zero and ε₂, with the free electrons' part, is 0.11.", "The mean ε₂ of the transitions between bands is already over 1 at 0.3 eV, the lowest energy that is looked at, so no onset is given. A clear window, in which it stays under 1 just above the plasmon, is looked for only where the plasmon lies under 5 eV.", "At 633 nm, by axis, ε is −25 + 17i along a, −10 + 24i along b and −27 + 15i along c. Depending on the polarisation, it reflects 81% along a, 66% along b and 83% along c, a contrast of 18 points by the unrounded values.", "The absorption of a small sphere of it in water has no strong, clear peak between 0.5 and 5 eV, but rises to 145 μm² per μm³ by 5 eV. The sphere's plasmon needs ε₁ near −3.5 and a small ε₂.", "The remaining notes are on the crystal's structure and ground state.", "The crystal's relaxation began in space group C2/m with 12 atoms in the primitive cell, and ended within 0.03 Å of the higher symmetry of space group Immm."]}, "run_times": {"this_property": ["r²SCAN single point with independent-particle optics (12 atoms, 216 k-points, 84 empty bands, k·p interpolation between the k-points): 14 min on 16 vCPUs (AMD EPYC)."]}}